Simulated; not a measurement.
{"formula": "Sc3VO6", "space_group": "R-3", "property": "surface energy and band edges", "of": {"face": "(1 4 -5 0)", "terminations": ["O (out of Sc6V2O10), with O at 0.09 Å, Sc4V2O7 (out of Sc6V2O10) at 1.40 Å and O at 1.75 Å beneath it as cut", "Sc2O3 (out of Sc6V2O10), with O at 0.32 Å, Sc6V2O9 (out of Sc6V2O10) at 1.63 Å and O at 1.98 Å beneath it as cut"]}, "method": {"name": "r²SCAN+U (U = 1 eV on V) on a slab", "program": "dft"}, "notes": ["The cut isn't flat, but goes round some atoms.", "The cut breaks 17.4 Sc–O (2.09 to 2.19 Å) and 2.9 V–O (2.03 Å) bonds per nm², for the two new faces together.", "The slab's two sides differ, so its energy and stress are their means, and any pair of numbers is in the order of the terminations.", "With a U, the d or f electrons at a face may have several states, and no other was sought.", "The slab is bare and stoichiometric. A learned potential (PET-OMat) chose its cut.", "The remaining notes are on the crystal's structure and ground state.", "In our tests on oxides, the gap in r²SCAN with a U missed measured ones by 0.5 eV on average, and was about as often too wide as too narrow.", "r²SCAN+U can choose the wrong magnetic order, or give one to a crystal that really has none."], "caution": "Some of these results are doubtful; see the notes after them.", "values": {"mean_surface_energy_J_per_m2": null, "ionisation_energy_eV": null, "electron_affinity_eV": null}, "structure": {"cell": {"a": 8.818, "c": 10.244}, "sites": [["Sc", "18f", 0.0427, 0.2678, 0.2046], ["V", "3a", 0, 0, 0], ["V", "3b", 0, 0, 0.5], ["O", "18f", 0.0243, 0.2101, 0.4002], ["O", "18f", 0.027, 0.1873, 0.8768]], "relaxed_in": "r²SCAN+U (U = 1 eV on V)", "starting_structure": "a calculated one from the Alexandria database", "slab": {"atoms": 220, "thickness_A": 18.3, "surface_cell": {"a": 10.24, "b": 13.9, "gamma": 75.8}}}, "ground_state": {"method": "r²SCAN+U", "program": "dft", "energy_above_hull_meV_per_atom": 3, "magnetic_order": "ferromagnetic", "kind_of_order_is_decided_in_this_method": false}, "notes_on_the_results": {"notes": ["As cut, the slab has an electric field inside, from a polar cut or from charge that passes between its sides, and it wasn't relaxed. Another termination of this face needn't have one. Such a field tilts a slab's levels, and makes its energy depend on its thickness. Its electrons may also have filled other orbitals than the crystal's, which can itself give a field. So its figures are unreliable, and none is given as a value.", "The remaining notes are on the crystal's structure and ground state.", "The magnetic order is undecided, since the lowest states are too close to rank with confidence.", "The gap depends on the order: in r²SCAN+U and on the same k-points, another state, with opposed spins and no net moment, has a gap that is 0.17 eV wider."], "on_the_method": {"known_error": "None applies, since it gives no value."}}, "run_times": {"this_property": ["The learned potential PET-OMat, first guess at the structure, which DFT may not use (20 atoms): 9 s on 4 vCPUs (AMD EPYC).", "The learned potential PET-OMat, screening and relaxations of candidate slabs, 7 runs: from 10 s (at most 96 atoms) to 9.4 min (at most 200 atoms, 5 faces) on 16 vCPUs (AMD EPYC), summing to 22 min.", "r²SCAN+U relaxation in a fixed cell, 7 runs (spin-polarised): from 42 s (20 atoms, 60 k-points, 5 steps) to 34 min (120 atoms, 3 k-points, cell with vacuum, 18 steps) on 16 vCPUs (AMD EPYC), summing to 65 min.", "r²SCAN+U single point, 13 runs (spin-polarised): from 15 s (20 atoms, 104 k-points) to 31 min (220 atoms, 4 k-points, cell with vacuum) on 16 vCPUs (AMD EPYC), summing to 70 min.", "r²SCAN+U single point, 2 runs (20 atoms, spin-polarised): 17 s (4×4×4 k-mesh) and 29 s (60 k-points) on 4 vCPUs (AMD EPYC).", "r²SCAN+U single point, 2 runs (spin-polarised, cell with vacuum): 7.5 min (60 atoms, 81 k-points) and 71 min (220 atoms, 24 k-points) on 32 vCPUs (AMD EPYC).", "r²SCAN+U single point with band energies (120 atoms, 9 k-points, bands at 20 k-points, spin-polarised, cell with vacuum): 11 min on 16 vCPUs (AMD EPYC).", "r²SCAN+U single point with band energies (20 atoms, 32 k-points, bands at 1 k-point, spin-polarised): 11 s on 4 vCPUs (AMD EPYC).", "HSE06 single point (20 atoms, 32 k-points, spin-polarised): 25 s on 16 vCPUs (AMD EPYC).", "HSE06 single point (80 atoms, 4 k-points, spin-polarised, cell with vacuum): 2.4 h on 32 vCPUs (AMD EPYC).", "Together these used 164 vCPU-hours.", "These runs were for 6 cuts of its faces together."]}}